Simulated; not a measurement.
{"formula": "C16H20N10O4S2Zn", "space_group": "P-1", "property": "refractive index and optical absorption", "method": {"name": "r²SCAN+rVV10 by independent particles, moved to HSE06's gap, without excitons, local fields, phonons or spin–orbit coupling", "program": "dft", "known_error": "In our tests on three crystals of molecules or rare-gas atoms the refractive index was 6 to 9% too high, partly because their relaxed cells are denser than the measured ones."}, "notes": ["Local fields, which are strong in a molecule or a molecular ion, would lower the index most along its bonds, and can halve the birefringence, though they hardly changed a carbonate's.", "The onsets rest on HSE06's gap, which is too narrow in such crystals, and leave out excitons, which lower a real edge and so take back much of that error, or reverse it. In our two tests, that gap lay 0.3 and 0.4 eV above the measured edge of absorption.", "Coordinates of k are in the reciprocal axes of the conventional cell.", "The remaining notes are on the crystal's structure and ground state.", "In a crystal of molecules, the gap in r²SCAN+rVV10 was typically 35 to 45% narrower than by G₀W₀ in our tests."], "structure": {"cell": {"a": 6.502, "b": 9.122, "c": 10.105, "alpha": 67.22, "beta": 80.35, "gamma": 73.49}, "sites": [["Zn", "1a", 0, 0, 0], ["C", "2i", 0.0701, 0.2105, 0.3417], ["C", "2i", 0.1058, 0.7157, 0.2946], ["C", "2i", 0.1969, 0.6251, 0.4257], ["C", "2i", 0.2662, 0.2767, 0.9294], ["C", "2i", 0.3141, 0.8992, 0.2384], ["C", "2i", 0.3482, 0.6773, 0.4654], ["C", "2i", 0.4135, 0.8159, 0.3682], ["C", "2i", 0.4224, 0.1231, 0.603], ["O", "2i", 0.0742, 0.8464, 0.6738], ["O", "2i", 0.242, 0.8555, 0.8952], ["N", "2i", 0.1221, 0.3463, 0.2459], ["N", "2i", 0.1603, 0.853, 0.2027], ["N", "2i", 0.1813, 0.1325, 0.4629], ["N", "2i", 0.188, 0.1674, 0.951], ["N", "2i", 0.3316, 0.1967, 0.483], ["H", "2i", 0.0162, 0.3201, 0.7387], ["H", "2i", 0.0459, 0.4036, 0.1539], ["H", "2i", 0.1493, 0.5144, 0.4964], ["H", "2i", 0.1409, 0.0288, 0.5395], ["H", "2i", 0.1829, 0.8238, 0.8297], ["H", "2i", 0.2514, 0.3788, 0.2582], ["H", "2i", 0.3354, 0.7579, 0.958], ["H", "2i", 0.3596, 1.0079, 0.1605], ["H", "2i", 0.3801, 0.0148, 0.6862], ["H", "2i", 0.4153, 0.6129, 0.5695], ["S", "2i", 0.3725, 0.4286, 0.9009]], "relaxed_in": "r²SCAN+rVV10", "starting_structure": "a measured one from the Crystallography Open Database"}, "values": {"refractive_index_at_long_wavelengths": 1.84, "electronic_permittivity": 3.4, "refractive_index_at_589_nm": 1.92, "refractive_index_at_589_nm_by_polarisation": {"at 52° from c": 1.54, "at 55° from b": 1.9, "at 32° from a": 2.25}, "birefringence_at_long_wavelengths": 0.59, "birefringence_at_589_nm": 0.709, "abbe_number": 14, "onset_of_direct_absorption_at_1_per_μm_eV": 3.67, "onset_above_band_gap_eV": 0.0, "onset_of_direct_absorption_at_10_per_μm_eV": 3.7, "direct_absorption_at_589_nm_per_μm": 0, "efficiency_of_an_ideal_solar_cell_0.5_μm_thick_by_direct_absorption_percent": 0.7}, "ground_state": {"method": "r²SCAN+rVV10", "program": "dft", "energy_above_hull_meV_per_atom": 201, "magnetic_order": "none"}, "notes_on_the_results": {"notes": ["Every transition is moved up by 0.79 eV, which makes the least direct gap 3.67 eV, as in HSE06. That is also its band gap.", "The transition across r²SCAN+rVV10's least direct gap, at the zone-boundary point k = (0, 0, 0.5), is allowed: its Kane energy 2|p|²/m is 1.38 eV, as a mean over polarisations.", "Some polarisation reaches 1 per μm at 3.67 eV, and at 3.89 eV all of them do, a spread of 0.23 eV. The first polarisation lies at 35° from a and the last at 41° from c, 87° apart.", "Up to 11 eV, the mean ε₂, smoothed by 0.1 eV, has 5 peaks, of which the lowest in energy and the most prominent are 4.3 at 3.9 eV, 2.4 at 4.8 eV, 1.2 at 5.4 eV and 5.4 at 6.3 eV.", "The remaining notes are on the crystal's structure and ground state.", "Its volume ends 5% smaller than in the measured structure from which it began. The calculation leaves out thermal and zero-point expansion."]}, "run_times": {"this_property": ["HSE06 single point with band energies (53 atoms, 24 k-points, bands at 4 k-points): 33 s on 32 vCPUs (AMD EPYC).", "r²SCAN+rVV10 single point with independent-particle optics (53 atoms, 36 k-points, 18-point k-mesh for the optics, 219 bands, k·p interpolation between the k-points): 39 s on 16 vCPUs (AMD EPYC).", "r²SCAN+rVV10 single point with independent-particle optics (53 atoms, 36 k-points, 1 k-point for the optics, 75 empty bands): 32 s on 16 vCPUs (AMD EPYC).", "Together these used 37 vCPU-minutes."]}}